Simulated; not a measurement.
{"formula": "Ba5Bi2AsO", "space_group": "Cmc2_1", "property": "Bader charges", "method": {"name": "r²SCAN+rVV10, with Bader's analysis of the density", "program": "our DFT code", "known_error": "In our tests on over 100 crystals, our DFT code's and VASP's mean charges of an element differed by 0.01 e in the median, and by about 0.3 e at most, in perchlorates, where our DFT code's match a calculation with all the electrons."}, "notes": ["Sites are numbered by element in the order of the structure's list, and are given only where an element's atoms differ by 0.05 e or more.", "A Bader charge is not an oxidation state: in a salt it's usually smaller, and in an alloy it also counts how the atoms share the space.", "Our own script averages the atoms' charges, and gives any maximum of the density on a bond between two like atoms of a non-metal or metalloid to those atoms.", "Electrons between the atoms, as in an electride, count as an atom's unless the density has a maximum there.", "The values leave out spin–orbit coupling."], "structure": {"cell": {"a": 4.539, "b": 20.272, "c": 15.438}, "sites": [["Ba", "4a", 0, 0.0115, 0], ["Ba", "4a", 0, 0.1637, 0.2351], ["Ba", "4a", 0, 0.1645, 0.6053], ["Ba", "4a", 0, 0.2056, 0.8988], ["Ba", "4a", 0, 0.4779, 0.2173], ["Bi", "4a", 0, 0.3586, 0.562], ["Bi", "4a", 0, 0.3895, 0.9079], ["As", "4a", 0, 0.3191, 0.2547], ["O", "4a", 0, 0.0391, 0.6404]], "relaxed_in": "r²SCAN+rVV10", "starting_structure": "a calculated one from the Alexandria database"}, "values": {"mean_charges_e": {"Ba": 1.3, "Bi": -1.62, "As": -1.81, "O": -1.44}, "charges_of_unlike_sites_e": {"Ba1": 1.28, "Ba2": 1.23, "Ba3": 1.33, "Ba4": 1.26, "Ba5": 1.38}, "mean_basin_volumes_Å3": {"Ba": 32.6, "Bi": 62.4, "As": 47.8, "O": 19.7}}, "ground_state": {"method": "r²SCAN+rVV10", "program": "our DFT code", "energy_above_hull_meV_per_atom": 93, "magnetic_order": "none"}, "run_times": {"this_property": ["Our DFT code, r²SCAN+rVV10 single point with Bader charges (18 atoms, 144 k-points): 44 s on 16 vCPUs (AMD EPYC)."]}}